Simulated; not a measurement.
{"formula": "TlI", "space_group": "Pm-3m", "property": "relaxed structure and ground state", "method": {"name": "r²SCAN+D4", "program": "dft", "in_general": "The crystal is relaxed with density functional theory in a plane-wave PAW code, using r²SCAN+D4, with spin. That is r²SCAN, a meta-GGA functional, with the D4 correction for dispersion forces. DFT starts from a learned potential's guess (PET-MAD or PET-OMat) where that lies near the starting structure, and from the starting structure too where the guess goes far. A few collinear magnetic orders are tried wherever a moment survives, and the relaxation keeps the starting symmetry unless such an order lowers it. All this is at 0 K, for perfectly ordered crystals, without zero-point energy, spin–orbit coupling or a Hubbard U. D4 adds an attraction between pairs of atoms, whose strength goes by their elements, their numbers of neighbours and their estimated charges, and a term for triples. For many elements the pairs' strength can change abruptly with the number of neighbours, which put steps of up to 40 meV per atom in the energies of their measured crystals as we scaled the cells. Such steps turned up with Be, Na, Mg, K, Ca, Cr, Mn, Fe, Co, Ni, Rb, Sr, Tc, Ru, Pd, In, Sn, Cs, Ba, Eu, Re, Os, Tl and Pb, though seldom with some of them. Smaller ones, of up to about 7 meV per atom, also turned up with some of the other elements, most often Mo and W.", "caveats": ["Spin–orbit coupling, which is left out, may narrow this gap. In our tests on 202 insulators with thallium, pooled over methods from PBE and r²SCAN to hybrids and G₀W₀, it took 0.15 eV off the gap in the median, and up to 1.0."]}, "notes": ["The dispersion term of r²SCAN+D4 can change abruptly with an atom's number of neighbours. As we scaled measured crystals' cells, this put steps of up to 13 meV per atom in the energies of some with Tl. We didn't check this crystal or its elements' references for such a step. One could make its cell and energy wrong."], "values": {"volume_Å3_per_atom": 38.26, "density_g_per_cm3": 7.19, "formation_energy_eV_per_atom": -0.744, "band_gap_eV": 2.08, "least_direct_gap_eV": 2.48, "magnetic_order": "none"}, "structure": {"cell": {"a": 4.245}, "sites": [["Tl", "1a", 0, 0, 0], ["I", "1b", 0.5, 0.5, 0.5]], "relaxed_in": "r²SCAN+D4", "starting_structure": "a calculated one from the Materials Project", "before_relaxation": {"space_group": "Pm-3m", "cell": {"a": 4.238}, "sites": [["Tl", "1a", 0, 0, 0], ["I", "1b", 0.5, 0.5, 0.5]]}}, "notes_on_the_results": {"notes": ["Relaxed TlI: space group Pm-3m, 2 atoms in the primitive cell, 38.26 Å³ per atom, 7.19 g/cm³", "Neighbours: Tl has 8 I at 3.68 Å [TlI₈ cube]. I has 8 Tl at 3.68 Å.", "Formation energy: −0.744 eV per atom, from hcp Tl (space group P6_3/mmc) and solid I₂ (space group Cmce).", "Magnetism: no moments survive from a start with parallel spins.", "Band gap (r²SCAN+D4): 2.08 eV, indirect, from a point near k = (0.17, 0.17, 0.17) to R. The least direct gap is 2.48 eV, at X. Spin–orbit coupling, which is left out, may narrow this gap. In our tests on 202 insulators with thallium, pooled over methods from PBE and r²SCAN to hybrids and G₀W₀, it took 0.15 eV off the gap in the median, and up to 1.0. Here k is in the reciprocal axes of the conventional cell."]}, "run_times": {"this_calculation": ["r²SCAN+D4 single point (2 atoms, 108 k-points, spin-polarised): 6 s on 4 vCPUs (Intel Xeon).", "r²SCAN+D4 relaxation, 2 runs (2 atoms): 4 s (108 k-points, 5 steps) and 6 s (500 k-points, 4 steps) on 4 vCPUs (Intel Xeon).", "r²SCAN+D4 single point with band energies, 3 runs (2 atoms, 108 k-points): from 2 s (bands at 7 k-points) to 5 s (bands at 50 k-points) on 4 vCPUs (Intel Xeon), summing to 11 s.", "Together these used 1.8 vCPU-minutes."]}}